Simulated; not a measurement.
{"formula": "CuCrTiS4", "space_group": "Pnma", "property": "orbital make-up of the electronic states", "method": {"name": "r²SCAN, with Löwdin's projections of the states", "program": "our DFT code", "known_error": "In our tests on 61 crystals, our DFT code and VASP agreed within 0.05 eV on a centre and 1 point on a share nine times in ten, but another choice of orbitals often changes a share by 10 to 60% of itself, and typically moves a centre by 0.1 eV, or by 0.3 for an early metal's d and 0.7 for a metal's p."}, "notes": ["Our DFT code projects the states on free atoms' orbitals, made orthogonal by Löwdin's method, and our own script averages over energy, so counts and shares are approximate.", "A shell's centre is the mean energy of the middle 80% of its filled states, over all its element's atoms, and its marks are the means around their 10% and 90% points. Its count includes its share of the bonds, so a formally empty shell has one too.", "The shares of the highest filled and the lowest empty state are means over any states that are degenerate with them. Those within 0.3 eV can differ, since a flatter band nearby can outweigh that state.", "The rest of the states lies in shells that aren't named, such as most elements' outer s, or in no orbital, as between the atoms. Most metals' empty p shells aren't projected on, so their neighbours' counts and shares take in part of that weight.", "The remaining notes are on the crystal's structure and ground state.", "r²SCAN can choose the wrong magnetic order, or give one to a crystal that really has none."], "caution": "The crystal's structure or ground state is in some doubt; see the notes after the results.", "structure": {"cell": {"a": 11.894, "b": 7.087, "c": 5.753}, "sites": [["Cu", "4c", 0.0951, 0.25, 0.4066], ["Cr", "4a", 0, 0, 0], ["Ti", "4c", 0.2489, 0.25, 0.0376], ["S", "4c", 0.0852, 0.25, 0.7892], ["S", "4c", 0.4179, 0.25, 0.2631], ["S", "8d", 0.168, 0.5081, 0.2426]], "relaxed_in": "r²SCAN", "starting_structure": "a calculated one from the Materials Project"}, "values": {"filled_shells": {"Cu 3d": {"electrons_per_atom": 9.6, "centre_eV": -2.51, "lower_mark_eV": -4.3, "upper_mark_eV": -0.9}, "Cr 3d": {"electrons_per_atom": 4.7, "centre_eV": -2.58, "lower_mark_eV": -5.8, "upper_mark_eV": -1.0}, "Ti 3d": {"electrons_per_atom": 2.6, "centre_eV": -3.06, "lower_mark_eV": null, "upper_mark_eV": -0.8}, "S 3p": {"electrons_per_atom": 4.7, "centre_eV": -3.55, "lower_mark_eV": -5.6, "upper_mark_eV": -1.1}}, "shares_within_0.3_eV_of_the_valence_band_top_percent": {"S 3p": 62, "Cu 3d": 20, "Ti 3d": 8, "Cr 3d": 7, "the rest": 3}, "shares_within_0.3_eV_of_the_conduction_band_bottom_percent": {"Ti 3d": 67, "Cr 3d": 16, "S 3p": 9, "Cu 3d": 2, "the rest": 6}, "shares_of_the_highest_filled_state_percent": {"S 3p": 78, "Cu 3d": 17, "Ti 3d": 3, "the rest": 2}, "shares_of_the_lowest_empty_state_percent": {"Ti 3d": 74, "Cr 3d": 10, "S 3p": 6, "Cu 3d": 4, "the rest": 7}}, "ground_state": {"method": "r²SCAN", "program": "our DFT code", "energy_above_hull_meV_per_atom": 59, "magnetic_order": "antiferromagnetic"}, "notes_on_the_results": {"notes": ["Part of Ti 3d lies far down, among the s bands, which pull its lower mark down to −7.8 eV, so that isn't given as a value.", "Energies are from the valence-band top, and states are counted down to −12 eV, or −17 for Cr 3d, Ti 3d and S 3p. A shell may have gaps between its marks, so its centre is a mean and needn't be a level. Weight in a distant band can pull a mark far out, and the centre too.", "The remaining notes are on the crystal's structure and ground state.", "The crystal lies 59 meV per atom above another structure of this formula, one from the Materials Project in space group Imma.", "Without a U, the gap in r²SCAN of a compound with moments on an open d shell can be several times too narrow."]}, "run_times": {"this_property": ["Our DFT code, r²SCAN single point with density of states (56 atoms, 36 k-points, 200-point k-mesh for the density of states, spin-polarised): 7.1 min on 16 vCPUs (AMD EPYC)."]}}